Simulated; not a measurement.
{"material": "In₀.₄₃₇₅Ga₀.₅₆₂₅As/CdS on InP(110)", "family": "junctions between semiconductors of different families", "design": {"substrate": "InP", "face": "110", "first": "In0.4375Ga0.5625As", "second": "CdS"}, "junction": "In₀.₄₃₇₅Ga₀.₅₆₂₅As/CdS on InP(110)", "substrate": "InP", "face": "110", "method": "VASP. Each layer is strained to the substrate's lattice and relaxed in r²SCAN+rVV10. Its band edges are HSE06's, plus the shift that spin–orbit coupling gives the valence edge in r²SCAN. A superlattice of the two, relaxed in r²SCAN, lines them up. An alloy's conduction edge is the centre of its lowest unfolded valley. Its valence edge comes from the centre of its cell's three top levels, split again by the standard three-band formula, with its parents' calculated splitting under this strain and the cell's own strength of spin–orbit coupling.", "check_against_measurements": {"summary": "Against 14 measured junctions between families, the barrier for holes missed by 0.38 eV on average and by up to 0.75. Ten have germanium or its tin alloy as one side, six of them from one laboratory, and all ten steps came out too large in size. Only two join a III–V to a II–VI, and both came out about 0.2 eV too small. The other two, with silicon and copper chloride, came out 0.6 eV too small, and silicon-rich layers were left out of these rules after that was seen. Ten were measured on (001), where the offset depends on the interface's make-up, and all were calculated on (110). Barriers for electrons missed by 0.34 on average, their changes were no better than predicting none, and the gaps weren't scored.", "properties": {"barrier for holes": {"bar": "missed, with values 0.38 eV off on average against a bar of 0.34, though its error in a change is 0.17 where predicting no change has 0.49", "least_change_taken_as_resolved": "0.65 eV"}}, "failed": {"barrier for electrons": "an error in a change of 0.34 eV, against a bar of 0.17 and 0.33 for predicting no change"}}, "limits": "The atoms are at rest and the interfaces abrupt. Each layer is taken as coherent and uniform, whether or not it could be grown so. This method's gaps are mostly too small, by up to about 0.3 eV in cubic III–V compounds, 0.5 in cubic II–VI ones and 0.9 in ZnO, so it can close a narrow gap that is really open. Real interfaces between families mix and dope each other, which is left out. Against the centre of the top levels in cells of 256 atoms, in r²SCAN without spin–orbit coupling, an alloy's valence edge was mostly within 0.04 eV, but up to 0.12 too low in alloys of very unlike anions, whose highest, partly localised level lay up to 0.18 above it. The small cell also mixes the valleys, so the conduction edge can lie 0.3 eV above the cell's lowest level, and is then uncertain by about 0.1.", "definition": "A barrier is the step in energy that a carrier meets in passing from the first layer into the second, as the mean of the superlattice's two interfaces. For electrons it is the second layer's conduction edge less the first's, and for holes the first layer's valence edge less the second's.", "barriers_eV": {"HSE06": {"electrons": 0.072, "holes": 1.336}, "HSE06 with spin–orbit coupling": {"electrons": 0.072, "holes": 1.413}}, "alignment_as_calculated": "of type I, with both carriers in the first layer, though its smaller barrier is near enough to zero for the method's error to change the type", "first_layer": {"material": "In0.4375Ga0.5625As", "cell": "one special quasirandom structure of 32 atoms", "unstrained_a_by_Vegards_law_A": 5.841, "mean_strain_in_plane_percent": 0.75, "strain_along_growth_axis_percent": -0.42, "mean_tensile_stress_in_plane_GPa": 1.1, "mean_bond_lengths_A": {"Ga–As": 2.477, "In–As": 2.623}, "band_gap_eV": {"HSE06": 0.686, "HSE06 with spin–orbit coupling": 0.601}, "HSE06_valleys_above_conduction_edge_eV": {"Γ": [0.0], "L": [0.78, 0.79, 0.9, 0.91], "X": [1.36, 1.35, 1.25], "Δ": [1.38, 1.38, 1.3]}, "splitting_of_top_two_valence_bands_from_its_parents_under_this_strain_eV": 0.058, "small_cells_own_highest_level_above_the_valence_edge_eV": 0.009, "structure_before_relaxing": {"cell_A": [[8.323, 0.0, 0.0], [0.0, 11.77, 0.0], [0.0, 0.0, 8.223]], "symbols": ["In", "As", "In", "As", "Ga", "As", "Ga", "As", "In", "As", "In", "As", "Ga", "As", "In", "As", "In", "As", "Ga", "As", "Ga", "As", "Ga", "As", "Ga", "As", "In", "As", "Ga", "As", "Ga", "As"], "positions_A": [[0.0, 0.0, 1.028], [0.0, 1.471, 3.084], [2.081, 2.942, 3.084], [2.081, 4.414, 1.028], [0.0, 0.0, 5.14], [0.0, 1.471, 7.195], [2.081, 2.942, 7.195], [2.081, 4.414, 5.14], [0.0, 5.885, 1.028], [0.0, 7.356, 3.084], [2.081, 8.828, 3.084], [2.081, 10.299, 1.028], [0.0, 5.885, 5.14], [0.0, 7.356, 7.195], [2.081, 8.828, 7.195], [2.081, 10.299, 5.14], [4.161, 0.0, 1.028], [4.161, 1.471, 3.084], [6.242, 2.942, 3.084], [6.242, 4.414, 1.028], [4.161, 0.0, 5.14], [4.161, 1.471, 7.195], [6.242, 2.942, 7.195], [6.242, 4.414, 5.14], [4.161, 5.885, 1.028], [4.161, 7.356, 3.084], [6.242, 8.828, 3.084], [6.242, 10.299, 1.028], [4.161, 5.885, 5.14], [4.161, 7.356, 7.195], [6.242, 8.828, 7.195], [6.242, 10.299, 5.14]]}, "structure_after_relaxing": {"cell_A": [[8.323, 0.0, 0.0], [0.0, 11.77, 0.0], [0.0, 0.0, 8.226]], "symbols": ["In", "As", "In", "As", "Ga", "As", "Ga", "As", "In", "As", "In", "As", "Ga", "As", "In", "As", "In", "As", "Ga", "As", "Ga", "As", "Ga", "As", "Ga", "As", "In", "As", "Ga", "As", "Ga", "As"], "positions_A": [[-0.04, 0.04, 0.994], [-0.107, 1.501, 3.174], [2.095, 2.96, 3.132], [2.176, 4.393, 0.924], [-0.038, 0.07, 5.181], [-0.0, 1.613, 7.113], [2.096, 2.982, 7.143], [2.076, 4.525, 5.241], [-0.031, 5.826, 0.993], [0.003, 7.248, 3.191], [2.104, 8.796, 3.152], [2.08, 10.3, 1.034], [-0.037, 5.84, 5.178], [-0.102, 7.363, 7.091], [2.103, 8.801, 7.139], [2.087, 10.511, 5.146], [4.199, 0.039, 0.991], [4.268, 1.477, 3.185], [6.226, 2.952, 3.138], [6.157, 4.283, 1.031], [4.192, 0.061, 5.179], [4.159, 1.589, 7.095], [6.225, 2.965, 7.15], [6.241, 4.416, 5.144], [4.203, 5.81, 0.987], [4.162, 7.158, 3.088], [6.22, 8.789, 3.143], [6.24, 10.181, 0.925], [4.193, 5.83, 5.169], [4.268, 7.274, 7.179], [6.226, 8.796, 7.14], [6.226, 10.391, 5.247]]}}, "second_layer": {"material": "CdS", "cell": "four atoms", "unstrained_a_by_Vegards_law_A": 5.863, "mean_strain_in_plane_percent": 0.38, "strain_along_growth_axis_percent": -0.43, "mean_tensile_stress_in_plane_GPa": 0.3, "mean_bond_lengths_A": {"Cd–S": 2.541}, "band_gap_eV": {"HSE06": 2.094, "HSE06 with spin–orbit coupling": 2.087}, "HSE06_valleys_above_conduction_edge_eV": {"Γ": [-0.0], "L": [1.93, 1.93, 1.98, 1.98], "X": [2.35, 2.35, 2.36], "Δ": [2.46, 2.46, 2.47]}, "r2SCAN_splitting_of_top_two_valence_bands_eV": 0.024, "structure_before_relaxing": {"cell_A": [[4.161, 0.0, 0.0], [0.0, 5.885, 0.0], [0.0, 0.0, 4.136]], "symbols": ["Cd", "S", "Cd", "S"], "positions_A": [[0.0, 0.0, 1.034], [0.0, 1.471, 3.102], [2.081, 2.942, 3.102], [2.081, 4.414, 1.034]]}, "structure_after_relaxing": {"cell_A": [[4.161, 0.0, 0.0], [0.0, 5.885, 0.0], [0.0, 0.0, 4.128]], "symbols": ["Cd", "S", "Cd", "S"], "positions_A": [[0.0, -0.005, 1.032], [-0.0, 1.477, 3.096], [2.081, 2.937, 3.096], [2.081, 4.419, 1.032]]}}, "superlattice_before_relaxing": {"cell_A": [[8.323, 0.0, 0.0], [0.0, 11.77, 0.0], [0.0, 0.0, 32.964]], "symbols": ["In", "As", "In", "As", "Ga", "As", "Ga", "As", "In", "As", "In", "As", "Ga", "As", "In", "As", "In", "As", "Ga", "As", "Ga", "As", "Ga", "As", "Ga", "As", "In", "As", "Ga", "As", "Ga", "As", "In", "As", "In", "As", "Ga", "As", "Ga", "As", "In", "As", "In", "As", "Ga", "As", "In", "As", "In", "As", "Ga", "As", "Ga", "As", "Ga", "As", "Ga", "As", "In", "As", "Ga", "As", "Ga", "As", "Cd", "S", "Cd", "S", "Cd", "S", "Cd", "S", "Cd", "S", "Cd", "S", "Cd", "S", "Cd", "S", "Cd", "S", "Cd", "S", "Cd", "S", "Cd", "S", "Cd", "S", "Cd", "S", "Cd", "S", "Cd", "S", "Cd", "S", "Cd", "S", "Cd", "S", "Cd", "S", "Cd", "S", "Cd", "S", "Cd", "S", "Cd", "S", "Cd", "S", "Cd", "S", "Cd", "S", "Cd", "S", "Cd", "S", "Cd", "S", "Cd", "S", "Cd", "S"], "positions_A": [[8.283, 0.04, 0.994], [8.215, 1.501, 3.174], [2.095, 2.96, 3.132], [2.176, 4.393, 0.924], [8.284, 0.07, 5.181], [8.323, 1.613, 7.113], [2.096, 2.982, 7.143], [2.076, 4.525, 5.241], [8.292, 5.826, 0.993], [0.003, 7.248, 3.191], [2.104, 8.796, 3.152], [2.08, 10.3, 1.034], [8.286, 5.84, 5.178], [8.22, 7.363, 7.091], [2.103, 8.801, 7.139], [2.087, 10.511, 5.146], [4.199, 0.039, 0.991], [4.268, 1.477, 3.185], [6.226, 2.952, 3.138], [6.157, 4.283, 1.031], [4.192, 0.061, 5.179], [4.159, 1.589, 7.095], [6.225, 2.965, 7.15], [6.241, 4.416, 5.144], [4.203, 5.81, 0.987], [4.162, 7.158, 3.088], [6.22, 8.789, 3.143], [6.24, 10.181, 0.925], [4.193, 5.83, 5.169], [4.268, 7.274, 7.179], [6.226, 8.796, 7.14], [6.226, 10.391, 5.247], [8.283, 0.04, 9.22], [8.215, 1.501, 11.4], [2.095, 2.96, 11.358], [2.176, 4.393, 9.15], [8.284, 0.07, 13.407], [8.323, 1.613, 15.339], [2.096, 2.982, 15.369], [2.076, 4.525, 13.468], [8.292, 5.826, 9.219], [0.003, 7.248, 11.417], [2.104, 8.796, 11.378], [2.08, 10.3, 9.26], [8.286, 5.84, 13.404], [8.22, 7.363, 15.317], [2.103, 8.801, 15.366], [2.087, 10.511, 13.372], [4.199, 0.039, 9.217], [4.268, 1.477, 11.411], [6.226, 2.952, 11.364], [6.157, 4.283, 9.257], [4.192, 0.061, 13.405], [4.159, 1.589, 15.321], [6.225, 2.965, 15.376], [6.241, 4.416, 13.37], [4.203, 5.81, 9.213], [4.162, 7.158, 11.314], [6.22, 8.789, 11.369], [6.24, 10.181, 9.151], [4.193, 5.83, 13.395], [4.268, 7.274, 15.405], [6.226, 8.796, 15.367], [6.226, 10.391, 13.474], [0.0, 11.765, 17.484], [0.0, 1.477, 19.548], [2.081, 2.937, 19.548], [2.081, 4.419, 17.484], [0.0, 11.765, 21.612], [0.0, 1.477, 23.676], [2.081, 2.937, 23.676], [2.081, 4.419, 21.612], [0.0, 11.765, 25.74], [0.0, 1.477, 27.804], [2.081, 2.937, 27.804], [2.081, 4.419, 25.74], [0.0, 11.765, 29.868], [0.0, 1.477, 31.932], [2.081, 2.937, 31.932], [2.081, 4.419, 29.868], [0.0, 5.88, 17.484], [0.0, 7.362, 19.548], [2.081, 8.822, 19.548], [2.081, 10.304, 17.484], [0.0, 5.88, 21.612], [0.0, 7.362, 23.676], [2.081, 8.822, 23.676], [2.081, 10.304, 21.612], [0.0, 5.88, 25.74], [0.0, 7.362, 27.804], [2.081, 8.822, 27.804], [2.081, 10.304, 25.74], [0.0, 5.88, 29.868], [0.0, 7.362, 31.932], [2.081, 8.822, 31.932], [2.081, 10.304, 29.868], [4.161, 11.765, 17.484], [4.161, 1.477, 19.548], [6.242, 2.937, 19.548], [6.242, 4.419, 17.484], [4.161, 11.765, 21.612], [4.161, 1.477, 23.676], [6.242, 2.937, 23.676], [6.242, 4.419, 21.612], [4.161, 11.765, 25.74], [4.161, 1.477, 27.804], [6.242, 2.937, 27.804], [6.242, 4.419, 25.74], [4.161, 11.765, 29.868], [4.161, 1.477, 31.932], [6.242, 2.937, 31.932], [6.242, 4.419, 29.868], [4.161, 5.88, 17.484], [4.161, 7.362, 19.548], [6.242, 8.822, 19.548], [6.242, 10.304, 17.484], [4.161, 5.88, 21.612], [4.161, 7.362, 23.676], [6.242, 8.822, 23.676], [6.242, 10.304, 21.612], [4.161, 5.88, 25.74], [4.161, 7.362, 27.804], [6.242, 8.822, 27.804], [6.242, 10.304, 25.74], [4.161, 5.88, 29.868], [4.161, 7.362, 31.932], [6.242, 8.822, 31.932], [6.242, 10.304, 29.868]]}, "superlattice_after_relaxing": {"cell_A": [[8.323, 0.0, 0.0], [0.0, 11.77, 0.0], [0.0, 0.0, 32.964]], "symbols": ["In", "As", "In", "As", "Ga", "As", "Ga", "As", "In", "As", "In", "As", "Ga", "As", "In", "As", "In", "As", "Ga", "As", "Ga", "As", "Ga", "As", "Ga", "As", "In", "As", "Ga", "As", "Ga", "As", "In", "As", "In", "As", "Ga", "As", "Ga", "As", "In", "As", "In", "As", "Ga", "As", "In", "As", "In", "As", "Ga", "As", "Ga", "As", "Ga", "As", "Ga", "As", "In", "As", "Ga", "As", "Ga", "As", "Cd", "S", "Cd", "S", "Cd", "S", "Cd", "S", "Cd", "S", "Cd", "S", "Cd", "S", "Cd", "S", "Cd", "S", "Cd", "S", "Cd", "S", "Cd", "S", "Cd", "S", "Cd", "S", "Cd", "S", "Cd", "S", "Cd", "S", "Cd", "S", "Cd", "S", "Cd", "S", "Cd", "S", "Cd", "S", "Cd", "S", "Cd", "S", "Cd", "S", "Cd", "S", "Cd", "S", "Cd", "S", "Cd", "S", "Cd", "S", "Cd", "S", "Cd", "S"], "positions_A": [[8.3, 0.089, 1.089], [8.218, 1.66, 3.192], [2.092, 3.121, 3.206], [2.176, 4.501, 0.995], [8.284, 0.232, 5.207], [8.322, 1.772, 7.142], [2.096, 3.14, 7.205], [2.075, 4.685, 5.307], [8.311, 5.904, 1.108], [0.004, 7.433, 3.226], [2.103, 8.986, 3.163], [2.082, 10.36, 0.959], [8.285, 6.002, 5.206], [8.22, 7.526, 7.122], [2.101, 8.963, 7.175], [2.086, 10.673, 5.179], [4.185, 0.087, 1.085], [4.262, 1.636, 3.204], [6.226, 3.118, 3.201], [6.145, 4.439, 1.132], [4.19, 0.223, 5.207], [4.161, 1.75, 7.13], [6.228, 3.126, 7.206], [6.241, 4.571, 5.205], [4.169, 5.89, 1.133], [4.156, 7.343, 3.141], [6.218, 8.97, 3.202], [6.243, 10.306, 0.971], [4.192, 5.991, 5.204], [4.268, 7.441, 7.204], [6.226, 8.96, 7.197], [6.225, 10.557, 5.309], [8.286, 0.196, 9.245], [8.218, 1.677, 11.409], [2.099, 3.132, 11.423], [2.178, 4.556, 9.206], [8.288, 0.252, 13.41], [8.323, 1.683, 15.392], [2.08, 3.051, 15.394], [2.079, 4.681, 13.554], [8.297, 5.993, 9.252], [0.007, 7.402, 11.456], [2.108, 8.956, 11.432], [2.081, 10.455, 9.305], [8.287, 6.01, 13.454], [8.213, 7.488, 15.394], [2.073, 8.933, 15.358], [2.085, 10.691, 13.418], [4.198, 0.197, 9.25], [4.269, 1.642, 11.44], [6.226, 3.122, 11.397], [6.157, 4.456, 9.296], [4.197, 0.243, 13.445], [4.16, 1.69, 15.407], [6.242, 3.031, 15.35], [6.243, 4.571, 13.413], [4.201, 5.976, 9.226], [4.162, 7.313, 11.316], [6.222, 8.943, 11.429], [6.241, 10.34, 9.211], [4.196, 6.002, 13.394], [4.265, 7.493, 15.333], [6.242, 8.945, 15.369], [6.24, 10.573, 13.514], [-0.019, 11.742, 17.368], [-0.008, 1.323, 19.538], [2.08, 2.769, 19.476], [2.081, 4.282, 17.395], [-0.005, 11.598, 21.589], [-0.004, 1.316, 23.648], [2.08, 2.777, 23.61], [2.081, 4.256, 21.54], [-0.003, 11.607, 25.716], [-0.001, 1.299, 27.797], [2.081, 2.762, 27.735], [2.082, 4.254, 25.68], [0.005, 11.584, 29.872], [-0.005, 1.416, 31.882], [2.101, 2.891, 31.915], [2.085, 4.269, 29.777], [-0.017, 5.804, 17.379], [-0.002, 7.188, 19.523], [2.081, 8.646, 19.526], [2.08, 10.244, 17.53], [-0.001, 5.715, 21.588], [-0.003, 7.198, 23.645], [2.081, 8.655, 23.644], [2.08, 10.137, 21.582], [-0.002, 5.712, 25.706], [-0.001, 7.201, 27.764], [2.083, 8.656, 27.752], [2.081, 10.146, 25.7], [0.002, 5.707, 29.819], [0.001, 7.212, 31.886], [2.112, 8.684, 31.943], [2.086, 10.114, 29.827], [4.176, 11.743, 17.376], [4.166, 1.324, 19.543], [6.24, 2.779, 19.475], [6.238, 4.251, 17.363], [4.163, 11.596, 21.589], [4.162, 1.317, 23.643], [6.239, 2.784, 23.619], [6.24, 4.259, 21.544], [4.163, 11.607, 25.707], [4.164, 1.305, 27.78], [6.244, 2.768, 27.768], [6.24, 4.249, 25.7], [4.162, 11.578, 29.837], [4.169, 1.376, 31.858], [6.223, 2.911, 31.98], [6.242, 4.266, 29.821], [4.176, 5.817, 17.34], [4.16, 7.182, 19.503], [6.239, 8.648, 19.456], [6.238, 10.163, 17.377], [4.16, 5.721, 21.585], [4.161, 7.19, 23.659], [6.239, 8.66, 23.608], [6.24, 10.127, 21.528], [4.163, 5.72, 25.74], [4.163, 7.19, 27.822], [6.24, 8.658, 27.737], [6.24, 10.14, 25.676], [4.163, 5.715, 29.905], [4.177, 7.122, 32.068], [6.225, 8.683, 31.914], [6.242, 10.122, 29.812]]}, "run_times": ["r²SCAN+rVV10 relaxation of a strained layer in VASP, 2 runs (4 to 32 atoms): 118 to 1,607 s each on 16 vCPUs (AMD EPYC, Intel Xeon).", "r²SCAN and HSE06 levels of a strained layer in VASP, 2 runs (4 to 32 atoms): 110 to 1,585 s each on 16 vCPUs (AMD EPYC, Intel Xeon).", "r²SCAN levels of a strained layer, without and with spin–orbit coupling, in VASP, 2 runs (4 to 32 atoms): 64 to 792 s each on 16 vCPUs (AMD EPYC).", "r²SCAN relaxation of the superlattice in VASP (128 atoms): 1,977 s on 60 vCPUs (Intel Xeon)."]}